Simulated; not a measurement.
{"formula": "SrAu6Sn2", "space_group": "P4/mmm", "property": "optical response and colour of a metal", "method": {"name": "r²SCAN", "program": "dft", "known_error": "In our tests on 21 metals, its reflectance near 633 nm missed the measured one by 4 percentage points in the median, but by 19 to 28 in copper, TiN and AuAl₂, and in an earlier test by 38 in VN."}, "notes": ["The spectrum is that of independent particles, without local fields or spin–orbit coupling. The free electrons' damping isn't calculated, but taken as 0.1 eV. The transitions between bands are smeared by 0.1 eV, and their lifetimes, which would smooth peaks and dips, are left out.", "A reflectance is a flat surface's at normal incidence, and the colour is that of its mirror reflection in daylight. They and ε are means over polarisations. The film is free-standing and has that mean ε, and the sunlight is AM1.5G. The sphere is far smaller than the wavelength, and a value for a range is a mean over photon energy. The dip is the lowest clear local minimum from 390 to 750 nm, and its place is only rough.", "r²SCAN puts the filled d bands of Au too high, so any transitions from them begin too low, in a true metal by some tenths of an eV.", "The lowest plasmon is taken as the first energy at which ε₁ rises through zero with an ε₂ under 2, or under 5 if that zero is sharp. The strongest peak of energy loss can lie far higher. Over 8 eV ε₁ often grazes zero, so the plasmon can be many eV wide, and another zero could have counted. Its energy hasn't been tested against measurement."], "structure": {"cell": {"a": 4.796, "c": 8.635}, "sites": [["Sr", "1a", 0, 0, 0], ["Au", "1b", 0, 0, 0.5], ["Au", "1d", 0.5, 0.5, 0.5], ["Au", "4i", 0, 0.5, 0.3127], ["Sn", "2h", 0.5, 0.5, 0.1639]], "relaxed_in": "r²SCAN", "starting_structure": "a guess, made by putting other elements into a known structure and scaling its cell"}, "values": {"unscreened_plasma_energy_of_free_electrons_eV": 4.99, "least_unscreened_plasma_energy_over_polarisations_eV": 4.47, "polarisation_of_plasmon_and_onset": "across c", "lowest_plasmon_eV": 10.55, "interband_onset_eV": null, "reflectance_percent": {"450 nm": 65, "550 nm": 66, "633 nm": 57, "650 nm": 56}, "permittivity_at_633_nm": {"ε1": 0.03, "ε2": 24}, "dip_in_reflectance": {"wavelength_nm": 660, "reflectance_percent": 56}, "interband_ε2": {"0.5 eV": 34, "0.75 eV": 43, "1 eV": 46, "1.25 eV": 30, "1.5 eV": 23, "2 eV": 25, "3 eV": 9.1, "5 eV": 4.7}, "colour_CIELAB": {"L*": 84, "a*": -5, "b*": -1, "C*": 5}, "sunlight_absorbed_by_an_opaque_piece_percent": 35, "daylight_through_a_10_nm_film_percent": 19, "width_of_hyperbolic_range_eV": 0.0, "absorption_of_a_small_sphere_in_water_um2_per_um3": {"400 to 700 nm": 16, "700 to 1350 nm": 5.2}, "mean_interband_ε2_from_800_to_2500_nm": 36}, "ground_state": {"method": "r²SCAN", "program": "dft", "energy_above_hull_meV_per_atom": 83, "magnetic_order": "none"}, "notes_on_the_results": {"notes": ["The free electrons' plasma energy is 4.99 eV (5.2 across c and 4.5 along c). The plasmon is given for light polarised across c, where the crystal conducts best. That polarisation's ε₁ first rises through zero at 1.67 eV, but with an ε₂ of 18 that is too damped to count as a plasmon. The lowest zero that is sharp, or has little loss, is the plasmon at 10.55 eV.", "Up to 8 eV, the mean ε₂ of the transitions between bands has local peaks of 57 at 0.9 eV and 26 at 2.1 eV. For light polarised across c, the ε₂ of the transitions between bands is already over 1 at 0.3 eV, the lowest energy that is looked at, so no onset is given. A clear window, in which it stays under 1 just above the plasmon, is looked for only where the plasmon lies under 5 eV.", "At 633 nm, by axis, ε is 2.8 + 26i across c and −5.5 + 22i along c. Depending on the polarisation, it reflects 56% across c and 60% along c, a contrast of 4 points.", "The absorption of a small sphere of it in water has no strong, clear peak between 0.5 and 5 eV, but rises to 97 μm² per μm³ by 5 eV. The sphere's plasmon needs ε₁ near −3.5 and a small ε₂.", "From 6.20 eV to 6.67 eV, ε₁ is negative for one polarisation and positive for another, and that is the widest of several such stretches. But to count as hyperbolic it has to be larger in size than ε₂ in both, and no such range is 0.05 eV wide. Within that stretch it comes nearest at 6.29 eV, where ε is −0.21 + 3.9i across c and 0.20 + 3.8i along c."]}, "run_times": {"this_property": ["r²SCAN single point with independent-particle optics (9 atoms, 294 k-points, 147-point k-mesh for the optics, 141 bands, k·p interpolation between the k-points): 64 s on 4 vCPUs (AMD EPYC)."]}}